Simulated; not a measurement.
{"formula": "ScIrPdIn", "space_group": "F-43m", "property": "orbital make-up of the electronic states", "method": {"name": "r²SCAN, with Löwdin's projections of the states", "program": "our DFT code", "known_error": "In our tests on 61 crystals, our DFT code and VASP agreed within 0.05 eV on a centre and 1 point on a share nine times in ten, but another choice of orbitals often changes a share by 10 to 60% of itself, and typically moves a centre by 0.1 eV, or by 0.3 for an early metal's d and 0.7 for a metal's p."}, "notes": ["Our DFT code projects the states on free atoms' orbitals, made orthogonal by Löwdin's method, and our own script averages over energy, so counts and shares are approximate.", "A shell's centre is the mean energy of the middle 80% of its filled states, over all its element's atoms, and its marks are the means around their 10% and 90% points. Its count includes its share of the bonds, so a formally empty shell has one too.", "Energies are from the Fermi level, and states are counted down to −12 eV, or −17 for Sc 3d, In 5s and In 5p. A shell may have gaps between its marks, so its centre is a mean and needn't be a level. Weight in a distant band can pull a mark far out, and the centre too.", "Densities of states are of both spins, and are converged to about 5%, except beside narrow peaks and in dips. Those at the Fermi level are averaged over about 0.1 eV, so beside a steep edge they take in its tail.", "The rest of the states lies in shells that aren't named, such as most elements' outer s, or in no orbital, as between the atoms. Most metals' empty p shells aren't projected on, so their neighbours' counts and shares take in part of that weight.", "The d shell of Sc is wide enough to take in part of the neighbours' states, so its weight in the filled states and at the Fermi level can be too high.", "These states are calculated without spin–orbit coupling, which would split In 5p and Ir 5d."], "values": {"filled_shells": {"Sc 3d": {"electrons_per_atom": 1.8, "centre_eV": -2.78, "lower_mark_eV": -5.5, "upper_mark_eV": -0.5}, "Ir 5d": {"electrons_per_atom": 8.2, "centre_eV": -2.59, "lower_mark_eV": -4.4, "upper_mark_eV": -1.4}, "Pd 4d": {"electrons_per_atom": 9.3, "centre_eV": -3.52, "lower_mark_eV": -4.7, "upper_mark_eV": -2.0}, "In 5s": {"electrons_per_atom": 1.1, "centre_eV": -6.68, "lower_mark_eV": -8.3, "upper_mark_eV": -2.0}, "In 5p": {"electrons_per_atom": 2.3, "centre_eV": -3.61, "lower_mark_eV": -5.8, "upper_mark_eV": -0.8}}, "states_at_the_fermi_level_per_eV_per_atom": 0.47, "mean_states_per_eV_per_atom_in_ranges_from_the_fermi_level": {"−1.5 to 0 eV": 0.42, "−0.3 to 0 eV": 0.52, "0 to 0.3 eV": 0.47, "0 to 1.5 eV": 0.5}, "shares_at_the_fermi_level_percent": {"Ir 5d": 26, "Sc 3d": 24, "In 5p": 20, "Pd 4d": 15, "In 5s": 3, "the rest": 12}, "states_at_the_fermi_level_per_eV_per_atom_of_its_element": {"Sc 3d": 0.45, "Ir 5d": 0.5, "Pd 4d": 0.28, "In 5s": 0.05, "In 5p": 0.38}}, "structure": {"cell": {"a": 6.479}, "sites": [["Sc", "4a", 0, 0, 0], ["Ir", "4c", 0.25, 0.25, 0.25], ["Pd", "4d", 0.75, 0.75, 0.75], ["In", "4b", 0.5, 0.5, 0.5]], "relaxed_in": "r²SCAN", "starting_structure": "a calculated one from the Alexandria database"}, "ground_state": {"method": "r²SCAN", "program": "our DFT code", "energy_above_hull_meV_per_atom": 51, "magnetic_order": "none"}, "notes_on_the_results": {"notes": ["Within 1.5 eV of the Fermi level the density of states, per eV and atom and averaged over about 0.1 eV, is highest (0.72) at the lower end of that range. Within 1.5 eV of the Fermi level it is lowest (0.21) at −0.80 eV."]}, "run_times": {"this_property": ["Our DFT code, r²SCAN single point with density of states (4 atoms, 10×10×10 k-mesh, 18×18×18 k-mesh for the density of states): 20 s on 4 vCPUs (AMD EPYC)."]}}